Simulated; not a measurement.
{"formula": "MgNiO2", "space_group": "I4_1/amd", "property": "surface energy and band edges", "of": {"face": "(0 0 1)", "termination": "MgNiO2, with MgNiO2 at 2.09 Å beneath it as cut"}, "method": {"name": "r²SCAN+U (U = 2.4 eV on Ni) on a slab, with HSE06 for the band edges that are marked so", "program": "dft", "known_error": "Magnets with a gap are untested, and on ten faces of other crystals ionisation energies were on average 0.8 eV too low in r²SCAN and 0.4 eV off in HSE06, and up to 1.7 and 1.1 too low. No slab in those tests had a U."}, "notes": ["The slab was started in the crystal's magnetic order, and no other was tried at the face.", "The band edges are the crystal's own, and leave out the face's states in the gap.", "The moments are sizes, for each element's outermost atoms, however deep those lie. Each is within a sphere whose radius is about 0.4 of its atom's shortest bond, so a change in that bond at the face changes the value by that alone.", "The cut breaks 11.4 Mg–O (2.09 Å) and 11.4 Ni–O (2.10 Å) bonds per nm², for the two new faces together.", "With a U, the d or f electrons at a face may have several states, and no other was sought.", "The slab is bare and stoichiometric. A learned potential (PET-OMat) chose its cut and starting positions, from which r²SCAN+U relaxed it, with its middle held. A reconstruction may have been missed.", "The remaining notes are on the crystal's structure and ground state.", "In our tests on oxides of divalent Mn or Ni, the gap in r²SCAN with a U was mostly too narrow, by up to 1.8 eV.", "r²SCAN+U can choose the wrong magnetic order, or give one to a crystal that really has none."], "values": {"surface_energy_J_per_m2": 1.11, "ionisation_energy_eV": 5.16, "electron_affinity_eV": 1.31, "ionisation_energy_hse06_eV": 5.68, "electron_affinity_hse06_eV": 0.68, "gap_at_face_eV": 3.29, "empty_surface_states_below_conduction_bottom_eV": 0.55, "tensile_surface_stress_averaged_over_directions_N_per_m": 3.6, "outer_atoms_move_out_from_slab_middle_A": {"O": 0.01, "Ni": -0.04, "Mg": -0.02}, "moment_within_spheres_of_topmost_atoms_μB": {"Ni": 1.65}, "their_moment_within_spheres_in_the_crystal_μB": {"Ni": 1.66}}, "structure": {"origin_choice": 2, "cell": {"a": 4.191, "c": 8.371}, "sites": [["Mg", "4a", 0, 0.75, 0.125], ["Ni", "4b", 0, 0.25, 0.375], ["O", "8e", 0, 0.25, 0.1244]], "relaxed_in": "r²SCAN+U (U = 2.4 eV on Ni)", "starting_structure": "a calculated one from the Alexandria database", "slab": {"atoms": 80, "thickness_A": 20.9, "surface_cell": {"a": 5.93, "b": 5.93, "gamma": 90.0}}}, "ground_state": {"method": "r²SCAN+U", "program": "dft", "energy_above_hull_meV_per_atom": 0, "magnetic_order": "antiferromagnetic"}, "run_times": {"this_property": ["The learned potential PET-OMat, first guess at the structure, which DFT may not use (16 atoms): 7 s on 4 vCPUs (AMD EPYC).", "The learned potential PET-OMat, screening and relaxations of candidate slabs, 4 runs: from 31 s (at most 96 atoms, 1 face) to 88 s (at most 200 atoms, 4 faces) on 16 vCPUs (AMD EPYC), summing to 3.9 min.", "r²SCAN+U relaxation in a fixed cell, 8 runs (spin-polarised, cell with vacuum): from 22 s (48 atoms, 9 k-points, 4 steps) to 85 s (128 atoms, 4 k-points, 3 steps) on 16 vCPUs (AMD EPYC), summing to 6.4 min.", "r²SCAN+U single point, 12 runs (spin-polarised, cell with vacuum): from 14 s (48 atoms, 6 k-points) to 2.1 min (128 atoms, 9 k-points) on 16 vCPUs (AMD EPYC), summing to 9.1 min.", "r²SCAN+U single point, 3 runs (16 atoms, spin-polarised): from 16 s (108 k-points) to 21 s (84 k-points) on 4 vCPUs (AMD EPYC), summing to 55 s.", "r²SCAN+U single point with band energies, 4 runs (spin-polarised, cell with vacuum): from 1.8 min (80 atoms, 12 k-points, bands at 29 k-points) to 4.3 min (128 atoms, 9 k-points, bands at 20 k-points) on 16 vCPUs (AMD EPYC), summing to 11 min.", "r²SCAN+U single point with band energies, 2 runs (16 atoms, bands at 1 k-point, spin-polarised): 11 s (48 k-points) and 12 s (40 k-points) on 4 vCPUs (AMD EPYC).", "HSE06 single point with band energies (16 atoms, 40 k-points, bands at 8 k-points, spin-polarised): 27 s on 16 vCPUs (AMD EPYC).", "HSE06 single point, 4 runs (spin-polarised, cell with vacuum): from 2.4 min (48 atoms, 9 k-points) to 3.8 min (80 atoms, 4 k-points) on 16 vCPUs (AMD EPYC), summing to 12 min.", "Together these used 12 vCPU-hours.", "These runs were for 4 cuts of its faces together."]}}